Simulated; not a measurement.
{"series": "SiF(CH3)2* → Si(CH3)2* + F*, on the clean faces of conductors", "what_changes": "the face", "about": "These values are gathered from the members' own records, and the series may have further members that aren't given here. A pair of members is compared in the methods that have both. The methods disagree on it if two put it in opposite orders, each by more than any stated margin, and it's otherwise too close to tell if one is within that margin. Signs are counted likewise. A percentage is null where the mean size is within the margin. Agreement between methods doesn't show that they're right.", "quantities": [{"quantity": "the reaction's energy, in eV", "methods_and_checks": ["Plane-wave PAW DFT. rev-vdW-DF2 made the structures and vibrations, from starts that learned potentials proposed, and r²SCAN+rVV10, optB88-vdW and RPBE are single points on those structures. optB88-vdW is close kin to rev-vdW-DF2, so their agreement shows little, and RPBE has no dispersion, so it binds large fragments too weakly. A star marks what is adsorbed. Each fragment is alone in its cell on a clean face, where a film that grows is crowded and rough. Energies are electronic, with no zero-point energy unless they say so. Against 9 binding energies of H, O and small molecules on Ru, Rh and Ir, derived from measurements, the mean absolute error was 0.33 eV (29% of the mean size) in rev-vdW-DF2, 0.49 (43%) in r²SCAN+rVV10, 0.33 (29%) in optB88-vdW and 0.29 (25%) in RPBE. In rev-vdW-DF2, all of them were too strong. RPBE's error is mostly that of NH₃ and two alkanes, which it binds too weakly or not at all. In rev-vdW-DF2, 7 differences between them of over 0.2 eV (0.61 on average) were 25% off, and 100% had the right sign. So rev-vdW-DF2 missed our pass mark (0.2 eV and 25%, with differences under 50% off and 85% right in sign). Trends between faces are barely tested. No measured case had a halogen, a precursor or a large ligand, or was on Mo or a compound."], "members": [{"member": "Ir(111)", "rev-vdW-DF2": 1.0, "r²SCAN+rVV10": 0.98, "optB88-vdW": 1.08, "RPBE": 1.05}, {"member": "Mo(110)", "rev-vdW-DF2": 0.08, "r²SCAN+rVV10": 0.03, "optB88-vdW": 0.1, "RPBE": 0.13}, {"member": "Pt(111)", "rev-vdW-DF2": 1.46, "r²SCAN+rVV10": 1.42, "optB88-vdW": 1.55, "RPBE": 1.52}, {"member": "Ru(0001)", "rev-vdW-DF2": 0.58, "r²SCAN+rVV10": 0.57, "optB88-vdW": 0.63, "RPBE": 0.63}, {"member": "W(110)", "rev-vdW-DF2": 0.08, "r²SCAN+rVV10": 0.06, "optB88-vdW": 0.13, "RPBE": 0.12}], "agreement": {"margin": 0.05, "all methods but RPBE": {"on_each_member's_sign": {"agree": 4, "disagree": 0, "too_close_to_tell": 1}, "on_each_pair's_order": {"agree": 9, "disagree": 0, "too_close_to_tell": 1}}, "all methods": {"on_each_member's_sign": {"agree": 4, "disagree": 0, "too_close_to_tell": 1}, "on_each_pair's_order": {"agree": 9, "disagree": 0, "too_close_to_tell": 1}}, "r²SCAN+rVV10 against rev-vdW-DF2": {"on_each_member's_sign": {"agree": 4, "disagree": 0, "too_close_to_tell": 1}, "on_each_pair's_order": {"agree": 9, "disagree": 0, "too_close_to_tell": 1}, "mean_difference": -0.028, "mean_absolute_difference_as_percent_of_the_mean_size": 4.4, "mean_absolute_difference_in_changes_between_members_as_percent_of_their_mean_size": 2.7}, "optB88-vdW against rev-vdW-DF2": {"on_each_member's_sign": {"agree": 5, "disagree": 0}, "on_each_pair's_order": {"agree": 9, "disagree": 0, "too_close_to_tell": 1}, "mean_difference": 0.058, "mean_absolute_difference_as_percent_of_the_mean_size": 9.1, "mean_absolute_difference_in_changes_between_members_as_percent_of_their_mean_size": 4.6}, "RPBE against rev-vdW-DF2": {"on_each_member's_sign": {"agree": 5, "disagree": 0}, "on_each_pair's_order": {"agree": 9, "disagree": 0, "too_close_to_tell": 1}, "mean_difference": 0.05, "mean_absolute_difference_as_percent_of_the_mean_size": 7.8, "mean_absolute_difference_in_changes_between_members_as_percent_of_their_mean_size": 1.1}}}, {"quantity": "the barrier, as the rise from the reactants to the highest of them, the top and the products, in eV", "methods_and_checks": ["Plane-wave PAW DFT. rev-vdW-DF2 made the structures and vibrations, from starts that learned potentials proposed, and r²SCAN+rVV10, optB88-vdW and RPBE are single points on those structures. optB88-vdW is close kin to rev-vdW-DF2, so their agreement shows little, and RPBE has no dispersion, so it binds large fragments too weakly. A star marks what is adsorbed. Each fragment is alone in its cell on a clean face, where a film that grows is crowded and rough. Energies are electronic, with no zero-point energy unless they say so. Against 15 barriers of small molecules on Ru, Rh, Ir and NiAl, derived from measurements (three are those of functionals that match molecular beams, one of them RPBE), the mean absolute error was 0.41 eV (46% of the mean size) in rev-vdW-DF2, 0.50 (55%) in r²SCAN+rVV10, 0.35 (39%) in optB88-vdW and 0.16 (18%) in RPBE. On average rev-vdW-DF2 put the 7 from the gas 0.56 eV (77%) too low, the 5 splittings on the surface 0.29 eV (31%) too low and the 3 recombinations 0.28 eV (22%) too high. In rev-vdW-DF2, 29 differences between them of over 0.2 eV (0.87 on average) were 58% off, and 86% had the right sign. So rev-vdW-DF2 missed our pass mark (0.2 eV and 25%, with differences under 50% off and 85% right in sign). RPBE met it. Trends between faces are barely tested. No measured case had a halogen, a precursor or a large ligand, or was on Mo or a silicide."], "members": [{"member": "Ir(111)", "rev-vdW-DF2": 1.26, "r²SCAN+rVV10": 1.29, "optB88-vdW": 1.35, "RPBE": 1.41}, {"member": "Mo(110)", "rev-vdW-DF2": 0.51, "r²SCAN+rVV10": 0.55, "optB88-vdW": 0.51, "RPBE": 0.59}, {"member": "Pt(111)", "rev-vdW-DF2": 1.53, "r²SCAN+rVV10": 1.53, "optB88-vdW": 1.61, "RPBE": 1.67}, {"member": "Ru(0001)", "rev-vdW-DF2": 0.87, "r²SCAN+rVV10": 0.89, "optB88-vdW": 0.9, "RPBE": 0.94}, {"member": "W(110)", "rev-vdW-DF2": 0.43, "r²SCAN+rVV10": 0.48, "optB88-vdW": 0.47, "RPBE": 0.44}], "agreement": {"margin": 0.05, "all methods but RPBE": {"on_each_member's_sign": {"agree": 5, "disagree": 0}, "on_each_pair's_order": {"agree": 9, "disagree": 0, "too_close_to_tell": 1}}, "all methods": {"on_each_member's_sign": {"agree": 5, "disagree": 0}, "on_each_pair's_order": {"agree": 9, "disagree": 0, "too_close_to_tell": 1}}, "r²SCAN+rVV10 against rev-vdW-DF2": {"on_each_member's_sign": {"agree": 5, "disagree": 0}, "on_each_pair's_order": {"agree": 10, "disagree": 0}, "mean_difference": 0.028, "mean_absolute_difference_as_percent_of_the_mean_size": 3.0, "mean_absolute_difference_in_changes_between_members_as_percent_of_their_mean_size": 4.1}, "optB88-vdW against rev-vdW-DF2": {"on_each_member's_sign": {"agree": 5, "disagree": 0}, "on_each_pair's_order": {"agree": 9, "disagree": 0, "too_close_to_tell": 1}, "mean_difference": 0.048, "mean_absolute_difference_as_percent_of_the_mean_size": 5.2, "mean_absolute_difference_in_changes_between_members_as_percent_of_their_mean_size": 7.8}, "RPBE against rev-vdW-DF2": {"on_each_member's_sign": {"agree": 5, "disagree": 0}, "on_each_pair's_order": {"agree": 10, "disagree": 0}, "mean_difference": 0.09, "mean_absolute_difference_as_percent_of_the_mean_size": 9.8, "mean_absolute_difference_in_changes_between_members_as_percent_of_their_mean_size": 11.9}}}]}